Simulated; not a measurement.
{"material": "amorphous Al₃₉Si₃₅Ba₂₆ oxide", "nominal_atomic_percent": {"Al": 15.32, "Ba": 10.22, "O": 60.71, "Si": 13.75}, "how_its_cells_were_made": "The learned potential PET-MAD-S 1.6 cooled 6 melts of about 102 atoms (starting temperature 3900 to 4500 K) at 85 to 98 K/ps, with its pressure corrected to DFT's, to 45% of their starting temperature, and then to 300 K in a few ps. VASP, in r²SCAN+rVV10 without spin, then relaxed each glass's atoms and volume at 0 K. Springs kept the hot anions from pairing. So fast a quench leaves more disorder than a real glass has, and the composition may really crystallise or unmix.", "cell": "Number 4 of 6. One cell's values scatter about the glass's.", "atoms_in_the_cell": {"Al": 16, "Ba": 10, "O": 62, "Si": 14}, "structure": {"method": "A learned potential's quench, last relaxed in r²SCAN+rVV10 by our DFT code.", "cubic_cell_side_angstrom": 11.636, "positions_angstrom": {"Al": [[6.81, 7.17, 10.77], [9.72, 2.23, 8.41], [5.23, 8.58, 3.83], [0.46, 2.76, 0.1], [3.41, 8.76, 1.31], [3.94, 6.52, 10.26], [9.48, 7.1, 0.43], [3.59, 1.48, 5.8], [4.07, 3.73, 4.66], [5.56, 7.78, 7.98], [0.83, 11.21, 5.38], [1.31, 5.8, 3.89], [10.87, 11.18, 7.91], [2.04, 8.85, 10.87], [2.21, 8.63, 4.2], [0.99, 2.14, 7.09]], "Ba": [[3.01, 5.9, 6.86], [6.98, 3.96, 0.66], [7.61, 10.33, 9.53], [8.54, 6.09, 8.06], [11.27, 9.55, 1.88], [9.81, 7.26, 4.34], [5.3, 0.4, 2.44], [1.17, 2.42, 3.48], [8.27, 3.56, 4.75], [2.73, 9.73, 7.72]], "O": [[1.85, 1.01, 5.99], [3.91, 1.99, 4.09], [10.78, 10.88, 9.63], [10.35, 8.31, 11.13], [10.93, 3.51, 1.08], [3.75, 3.15, 6.3], [8.23, 6.22, 11.21], [2.99, 10.21, 10.25], [0.66, 5.95, 5.54], [7.04, 8.68, 0.01], [7.63, 10.55, 1.83], [9.23, 11.12, 7.29], [1.97, 2.6, 0.96], [11.2, 1.38, 7.84], [7.72, 6.12, 5.28], [3.56, 0.62, 0.28], [11.0, 6.13, 10.03], [6.78, 11.62, 6.67], [10.07, 3.84, 9.04], [2.72, 4.73, 4.08], [6.36, 8.38, 2.56], [4.04, 7.53, 8.8], [11.18, 0.56, 4.69], [2.97, 5.18, 9.52], [8.57, 0.61, 4.91], [0.93, 8.3, 9.66], [1.16, 7.46, 3.39], [7.6, 1.5, 1.47], [4.53, 9.99, 0.78], [2.76, 8.19, 5.77], [10.11, 8.04, 8.44], [9.75, 0.33, 2.59], [3.64, 8.67, 3.04], [11.53, 1.24, 11.2], [9.2, 1.33, 9.79], [5.53, 9.38, 7.22], [5.46, 11.3, 10.24], [0.0, 4.77, 3.24], [0.42, 5.07, 7.91], [3.41, 2.81, 10.48], [0.84, 3.88, 10.3], [8.87, 8.14, 1.78], [0.39, 3.32, 5.96], [4.71, 2.78, 1.21], [5.82, 6.28, 7.04], [9.38, 11.38, 0.15], [5.22, 7.14, 4.72], [6.87, 7.8, 9.12], [5.64, 4.56, 4.84], [0.41, 10.49, 6.89], [1.52, 10.26, 4.13], [3.22, 7.59, 11.49], [8.51, 2.03, 7.12], [5.48, 6.05, 10.91], [1.79, 9.34, 0.88], [9.02, 4.55, 2.59], [9.94, 4.95, 6.19], [5.65, 10.11, 4.65], [10.65, 6.2, 1.33], [2.01, 2.83, 8.3], [4.27, 11.6, 6.33], [9.87, 9.89, 4.24]], "Si": [[11.37, 4.75, 9.34], [4.19, 10.93, 11.1], [3.47, 2.24, 0.37], [7.45, 8.93, 1.56], [8.55, 0.23, 1.48], [11.51, 4.81, 6.35], [10.29, 0.43, 10.6], [10.52, 4.76, 2.03], [5.57, 10.63, 6.18], [2.43, 3.68, 9.57], [8.29, 0.52, 6.52], [6.13, 6.04, 5.42], [9.83, 11.47, 4.16], [11.01, 7.82, 9.72]]}}, "density": {"method": "The volume that VASP's r²SCAN+rVV10 gave after the learned potential's quench.", "known_error": "It was 4% from the measured density (root mean square) in 45 oxide glasses and dense films.", "g_per_cm3": 3.36}, "thermal_conductivity": {"method": "Calculated by the harmonic theory of Allen and Feldman, in r²SCAN+rVV10 without spin, by our plane-wave PAW DFT code. That relaxed the cell's atoms again at its volume, to 0.003 eV/Å, and found its force constants by perturbation theory, at 500 eV and Γ. They were interpolated to 4×4×4 wavevectors, with the long-ranged forces of the Born charges. A mode's diffusivity sums its couplings to the others by the heat flux, and we gave that sum's delta function a Gaussian's standard deviation of 1.3 meV, which is four spacings of the lower half of the modes. The modes have Bose–Einstein statistics, and the structure is frozen at every temperature. Anharmonicity, the long free paths of sound waves, any electrons' heat and a film's interfaces are left out.", "known_error": "It usually reads low, and it failed its check on films. For about 55 bulk oxide glasses at room temperature, it gave a median 0.8 of the measured value, and 0.65 to 1.1 for eight in ten. About a quarter of those were measured as diffusivities, which we multiplied by our own heat capacities. For 19 oxide and nitride films the median was 0.8 too, but that range was 0.5 to 1.6, and it predicted the changes between one laboratory's films no better than assuming none. In–Zn and In–Ga–Zn oxides read 0.45 to 0.75, and no oxide of Hf or Zr could be checked. Other temperatures are nearly unchecked, and the cold values can be much lower still, as Si₃N₄'s was at 100 K.", "at_300_k_w_per_m_k": 0.666, "along_x_y_and_z_at_300_k_w_per_m_k": [0.656, 0.677, 0.664], "by_temperature_w_per_m_k": {"100 K": 0.337, "150 K": 0.465, "200 K": 0.555, "250 K": 0.619, "300 K": 0.666, "400 K": 0.728, "500 K": 0.765, "600 K": 0.789}}, "dielectric_response": {"method": "Perturbation theory in r²SCAN+rVV10 by our DFT code, on a shifted 2×2×2 mesh, with the ions' part from the harmonic modes at Γ. One soft mode can dominate that part in a cell.", "known_error": "These weren't themselves checked against measurements. In 356 oxide cells both constants were a median 2% above those of a method in VASP, whose static constant erred by about 25% against measured oxides. That one was 1.6 to 1.8 times too high for five of nine films with much La or Zr, and only 0.4 to 0.6 of the four highest measured constants, those of Nb₂O₅, SrTa₂O₆, LaLuO₃ and a bismuth borate.", "electronic_dielectric_constant": 2.56, "static_dielectric_constant": 7.56, "mean_born_charges_e": {"Al": 2.57, "Ba": 2.59, "O": -1.78, "Si": 3.09}}, "run_times": ["r²SCAN+rVV10 relaxation, perturbation theory with a field and Allen–Feldman sums in our DFT code (102 atoms): 556 s on 16 vCPUs (AMD EPYC)."]}